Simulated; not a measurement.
{"formula": "Y2Bi2O7", "space_group": "P2_1", "property": "orbital make-up of the electronic states", "method": {"name": "r²SCAN, with Löwdin's projections of the states", "program": "our DFT code", "known_error": "In our tests on 61 crystals, our DFT code and VASP agreed within 0.05 eV on a centre and 1 point on a share nine times in ten, but another choice of orbitals often changes a share by 10 to 60% of itself, and typically moves a centre by 0.1 eV, or by 0.3 for an early metal's d and 0.7 for a metal's p."}, "notes": ["Our DFT code projects the states on free atoms' orbitals, made orthogonal by Löwdin's method, and our own script averages over energy, so counts and shares are approximate.", "A shell's centre is the mean energy of the middle 80% of its filled states, over all its element's atoms, and its marks are the means around their 10% and 90% points. Its count includes its share of the bonds, so a formally empty shell has one too.", "What a shell has below the lowest energy that is counted, as in the 2s bands of N, O and F, is left out, so its count can be short.", "Energies are from the valence-band top, and states are counted down to −12 eV, or −17 for Bi 6s. A shell may have gaps between its marks, so its centre is a mean and needn't be a level. Weight in a distant band can pull a mark far out, and the centre too.", "The shares of the highest filled and the lowest empty state are means over any states that are degenerate with them. Those within 0.3 eV can differ, since a flatter band nearby can outweigh that state.", "The rest of the states lies in shells that aren't named, such as most elements' outer s, or in no orbital, as between the atoms. Most metals' empty p shells aren't projected on, so their neighbours' counts and shares take in part of that weight.", "The d shell of Y is wide enough to take in part of the neighbours' states, so its weight in the filled states can be too high.", "These states are calculated without spin–orbit coupling, which would split Bi 6p."], "caution": "The crystal's structure or ground state is in some doubt; see the notes after the results.", "structure": {"cell": {"a": 8.071, "b": 5.749, "c": 13.854, "beta": 100.48}, "sites": [["Y", "2a", 0.1189, 0, 0.0587], ["Y", "2a", 0.2706, 0.4614, 0.4364], ["Y", "2a", 0.2958, 0.9297, 0.6322], ["Y", "2a", 0.3572, 0.4831, 0.8873], ["Bi", "2a", 0.0244, 0.4445, 0.6156], ["Bi", "2a", 0.0728, 0.9506, 0.817], ["Bi", "2a", 0.4112, 0.4809, 0.1663], ["Bi", "2a", 0.447, 0.9659, 0.3505], ["O", "2a", 0.0232, 0.5744, 0.3208], ["O", "2a", 0.0754, 0.233, 0.9154], ["O", "2a", 0.1074, 0.7311, 0.5199], ["O", "2a", 0.165, 0.3385, 0.1456], ["O", "2a", 0.1515, 0.6588, 0.7506], ["O", "2a", 0.1522, 0.7331, 0.9421], ["O", "2a", 0.2096, 0.1199, 0.3678], ["O", "2a", 0.2795, 0.2843, 0.5799], ["O", "2a", 0.3208, 0.1208, 0.8026], ["O", "2a", 0.359, 0.8257, 0.1323], ["O", "2a", 0.4163, 0.5482, 0.3157], ["O", "2a", 0.4389, 0.3067, 0.039], ["O", "2a", 0.451, 0.7349, 0.5362], ["O", "2a", 0.4652, 0.6864, 0.7638]], "relaxed_in": "r²SCAN", "starting_structure": "a calculated one from the Materials Project"}, "values": {"filled_shells": {"Y 4d": {"electrons_per_atom": 1.1, "centre_eV": -3.88, "lower_mark_eV": -6.3, "upper_mark_eV": -2.4}, "Bi 6s": {"electrons_per_atom": 1.4, "centre_eV": -9.2, "lower_mark_eV": -11.0, "upper_mark_eV": -1.4}, "Bi 6p": {"electrons_per_atom": 1.2, "centre_eV": -4.99, "lower_mark_eV": -6.1, "upper_mark_eV": -3.2}, "O 2p": {"electrons_per_atom": 5.0, "centre_eV": -3.4, "lower_mark_eV": -5.8, "upper_mark_eV": -1.9}}, "shares_within_0.3_eV_of_the_valence_band_top_percent": {"O 2p": 67, "Bi 6s": 23, "Bi 6p": 4, "Y 4d": 3, "the rest": 4}, "shares_within_0.3_eV_of_the_conduction_band_bottom_percent": {"O 2p": 55, "Bi 6s": 28, "Y 4d": 6, "Bi 6p": 2, "the rest": 8}, "shares_of_the_highest_filled_state_percent": {"O 2p": 66, "Bi 6s": 23, "Bi 6p": 4, "Y 4d": 3, "the rest": 3}, "shares_of_the_lowest_empty_state_percent": {"O 2p": 53, "Bi 6s": 26, "Y 4d": 5, "Bi 6p": 2, "the rest": 15}}, "ground_state": {"method": "r²SCAN", "program": "our DFT code", "energy_above_hull_meV_per_atom": 115, "magnetic_order": "none"}, "notes_on_the_results": {"notes": ["The remaining notes are on the crystal's structure and ground state.", "Learned potentials relaxed some other structures of this formula and put them higher, and DFT didn't calculate them, so one may still be lower.", "The ground state's band edges weren't searched for again with spin–orbit coupling, so its gap with that may be too wide.", "In r²SCAN, a gap as narrow as this crystal's is often half the real one, or less."]}, "run_times": {"this_property": ["Our DFT code, r²SCAN single point with density of states (44 atoms, 60 k-points, 280-point k-mesh for the density of states): 5.8 min on 16 vCPUs (Intel Xeon)."]}}